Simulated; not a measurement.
{"formula": "KCu2TaSe4", "space_group": "Ama2", "property": "piezoelectric response", "method": {"name": "r²SCAN+rVV10, from the Berry phases and stresses of strained cells, the Born charges and the vibrations at Γ, at 0 K, with the response to a field in r²SCAN", "program": "dft", "known_error": "In our tests of r²SCAN on three crystals like wurtzite, d₃₃ was 2 to 20% from the measured one, and a soft crystal's coefficients, or those whose electrons' and atoms' parts largely cancel, can be much further off."}, "notes": ["The coefficients are the independent ones of one domain, in Voigt's notation, with x along a and y in the plane of a and b. e is for a held strain, and d for a free crystal. Both change sign in the inverted crystal.", "The values leave out spin–orbit coupling.", "The remaining notes are on the crystal's structure and ground state.", "r²SCAN+rVV10 puts Cu's and Ag's filled d levels too high, so such a compound's gap is typically 0.6 to 1.1 eV too narrow, and can close."], "caution": "Some of these results are doubtful; see the notes after them.", "structure": {"cell": {"a": 7.635, "b": 18.838, "c": 5.633}, "sites": [["K", "4b", 0.25, 0.1825, 0], ["Cu", "4a", 0, 0, 0.2606], ["Cu", "4b", 0.25, 0.3926, 0.243], ["Ta", "4b", 0.25, 0.3902, 0.743], ["Se", "4b", 0.25, 0.2871, 0.492], ["Se", "4b", 0.25, 0.4972, 0.4941], ["Se", "8c", 0.0084, 0.1081, 0.4924]], "relaxed_in": "r²SCAN+rVV10", "starting_structure": "a measured one from the Crystallography Open Database"}, "values": {"largest_longitudinal_e_C_per_m2": 0.31, "largest_longitudinal_d_pC_per_N": null, "largest_shear_d_pC_per_N": null, "size_of_hydrostatic_d_pC_per_N": 1.7, "largest_longitudinal_g_mV_m_per_N": 132, "largest_thickness_coupling_k2_percent": null, "largest_shear_thickness_coupling_k2_percent": null, "largest_clamped_film_e31f_C_per_m2": null, "largest_harvesting_figure_GPa": null, "e_C_per_m2": {"e15": 0.34, "e24": 0.06, "e31": 0.05, "e32": 0.01, "e33": 0.12}, "d_pC_per_N": null, "elastic_constants_GPa": {"C11": 47.3, "C12": 14.9, "C13": 12.5, "C22": 40.0, "C23": 16.1, "C33": 77.3, "C44": 9.7, "C55": 9.5, "C66": 7.5}}, "ground_state": {"method": "r²SCAN+rVV10", "program": "dft", "energy_above_hull_meV_per_atom": 0, "magnetic_order": "none"}, "notes_on_the_results": {"notes": ["Strain coefficients, for a free crystal, as calculated but too unsure to count: d₁₅ = 36.1, d₂₄ = 6.1, d₃₁ = 0.8, d₃₂ = −0.6 and d₃₃ = 1.5 pC/N.", "The longitudinal e is largest in size along (x, y, z) = (0.78, 0.00, 0.63), at +0.31 C/m². Of that, −0.15 comes from the electrons with the atoms held, and +0.46 from the atoms' shifts.", "The coupling k² of a plate's longitudinal thickness vibration is too unsure to count as a result, since a strain or a vibration is so soft that a small error in its stiffness would change it by more than a quarter. A shear thickness vibration's k² is too unsure to count as a result, since a small error in the forces would change it by more than a quarter.", "A clamped film's transverse coefficient e₃₁,f is too unsure to count as a result, since a small error in the forces would change it by more than a quarter.", "The strain coefficients d are too unsure to count one by one, since together they would change by more than a quarter with C₁₁, C₂₂, … C₆₆ each 1 GPa stiffer and the vibrations stiffer by their likely error. Most of that change comes from the vibrations, the lowest of which is at 34 cm⁻¹. So stiffened, the largest longitudinal d would be 10.1 pC/N and the largest shear coefficient would be 24.9 pC/N. A plate's largest voltage coefficient g is less sensitive, and is 132 mV m/N in size, with the field along (x, y, z) = (0.74, 0.00, 0.67). The hydrostatic coefficient, which is the polarisation that an equal pressure on all sides gives, is less sensitive, and is 1.7 pC/N in size. For a field along the polar axis, in whichever sense gives the larger result, the least of the three principal strain coefficients is −0.6 pC/N. That is no further from zero than its error of 0.8 pC/N, so its sign isn't settled.", "Those oversensitive figures came out as follows: the longitudinal k² 2.1%, the shear k² 9.2%, e₃₁,f 0.50 C/m², e₃₁,f²/ε 2.1 GPa, the largest longitudinal d 14.5 pC/N and the largest shear coefficient 36.1 pC/N."]}, "run_times": {"this_property": ["r²SCAN+rVV10 finite-difference Γ-point phonons with their ground state (16 atoms, 48 k-points): 13 s on one H100 GPU.", "r²SCAN DFPT permittivity and Born charges with their ground state (16 atoms, 48 k-points, further k-points of its own for the field's response): 5 s on one H100 GPU.", "r²SCAN+rVV10 single point with Berry-phase polarisation, 4 runs (16 atoms, 180 k-points): 13 to 16 s each on one H100 GPU, summing to 60 s.", "r²SCAN+rVV10 single point with Berry-phase polarisation, 3 runs (16 atoms, 180 k-points): 2.1 to 3.2 min each on 16 vCPUs (AMD EPYC), summing to 8.1 min.", "Together these used 2.2 vCPU-hours and 78 s of an H100."]}}